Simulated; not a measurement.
{"formula": "La2Co2Ge2C", "space_group": "C2/m", "property": "orbital make-up of the electronic states", "method": {"name": "r²SCAN, with Löwdin's projections of the states", "program": "our DFT code", "known_error": "In our tests on 61 crystals, our DFT code and VASP agreed within 0.05 eV on a centre and 1 point on a share nine times in ten, but another choice of orbitals often changes a share by 10 to 60% of itself, and typically moves a centre by 0.1 eV, or by 0.3 for an early metal's d and 0.7 for a metal's p."}, "notes": ["Our DFT code projects the states on free atoms' orbitals, made orthogonal by Löwdin's method, and our own script averages over energy, so counts and shares are approximate.", "A shell's centre is the mean energy of the middle 80% of its filled states, over all its element's atoms, and its marks are the means around their 10% and 90% points. Its count includes its share of the bonds, so a formally empty shell has one too.", "Energies are from the Fermi level, and states are counted down to −12 eV, or −17 for La 5d, Ge 4s, Ge 4p and C 2p. A shell may have gaps between its marks, so its centre is a mean and needn't be a level. Weight in a distant band can pull a mark far out, and the centre too.", "Densities of states are of both spins, and are converged to about 5%, except beside narrow peaks and in dips. Those at the Fermi level are averaged over about 0.1 eV, so beside a steep edge they take in its tail.", "The rest of the states lies in shells that aren't named, such as most elements' outer s, or in no orbital, as between the atoms. Most metals' empty p shells aren't projected on, so their neighbours' counts and shares take in part of that weight.", "The d shell of La is wide enough to take in part of the neighbours' states, so its weight in the filled states and at the Fermi level can be too high.", "The f shell of La is empty in the free atom, so its count is mixed in from other states, and its weight in the filled states and at the Fermi level depends much on the projection.", "The remaining notes are on the crystal's structure and ground state.", "r²SCAN can give a metal moments that are too large, or that the real one lacks, and can choose the wrong order."], "values": {"filled_shells": {"La 5d": {"electrons_per_atom": 2.1, "centre_eV": null, "lower_mark_eV": null, "upper_mark_eV": -0.5}, "La 4f": {"electrons_per_atom": 0.2, "centre_eV": -1.96, "lower_mark_eV": -5.9, "upper_mark_eV": -0.2}, "Co 3d": {"electrons_per_atom": 7.8, "centre_eV": -2.39, "lower_mark_eV": -4.3, "upper_mark_eV": -0.9}, "Ge 4s": {"electrons_per_atom": 1.4, "centre_eV": -8.8, "lower_mark_eV": -9.6, "upper_mark_eV": -5.8}, "Ge 4p": {"electrons_per_atom": 2.9, "centre_eV": -2.76, "lower_mark_eV": -4.6, "upper_mark_eV": -0.9}, "C 2p": {"electrons_per_atom": 3.1, "centre_eV": -3.92, "lower_mark_eV": -5.2, "upper_mark_eV": -1.6}}, "states_at_the_fermi_level_per_eV_per_atom": 0.48, "mean_states_per_eV_per_atom_in_ranges_from_the_fermi_level": {"−1.5 to 0 eV": 0.66, "−0.3 to 0 eV": 0.52, "0 to 0.3 eV": 0.51, "0 to 1.5 eV": 0.66}, "shares_at_the_fermi_level_percent": {"Co 3d": 40, "La 5d": 27, "Ge 4p": 17, "C 2p": 5, "La 4f": 5, "Ge 4s": 1, "the rest": 5}, "states_at_the_fermi_level_per_eV_per_atom_of_its_element": {"La 5d": 0.46, "La 4f": 0.087, "Co 3d": 0.67, "Ge 4s": 0.018, "Ge 4p": 0.29, "C 2p": 0.18}}, "structure": {"cell": {"a": 11.177, "b": 4.077, "c": 7.172, "beta": 127.87}, "sites": [["La", "4i", 0.4433, 0, 0.6988], ["Co", "4i", 0.1819, 0, 0.0718], ["Ge", "4i", 0.1849, 0, 0.7424], ["C", "2a", 0, 0, 0]], "relaxed_in": "r²SCAN", "starting_structure": "a calculated one from the Alexandria database"}, "ground_state": {"method": "r²SCAN", "program": "our DFT code", "energy_above_hull_meV_per_atom": 0, "magnetic_order": "antiferromagnetic"}, "notes_on_the_results": {"notes": ["Part of La 5d lies far down, among the s bands, which pull its lower mark down to −8.7 eV, and can pull its centre too, which comes out at −2.86 eV, so neither is given as a value.", "Within 1.5 eV of the Fermi level the density of states, per eV and atom and averaged over about 0.1 eV, is highest (1.12) at the lower end of that range. Within 1.5 eV of the Fermi level it is lowest (0.43) at −0.30 eV."]}, "run_times": {"this_property": ["Our DFT code, r²SCAN single point with density of states (14 atoms, 245 k-points, 1,440-point k-mesh for the density of states, spin-polarised): 2.5 min on 16 vCPUs (AMD EPYC)."]}}